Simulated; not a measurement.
{"formula": "SrLa4ON4", "space_group": "I4/m", "property": "electronic permittivity and Born charges", "method": {"name": "HSE06 perturbation theory, with the ions held, on the structure from r²SCAN", "program": "dft", "known_error": "In our tests of HSE06 on 19 crystals without moments, the electronic permittivity was typically 2% from the measured one, and at worst 35% too low."}, "notes": ["The indices and the reflectance, at normal incidence, hold well below the gap and above the vibrations, and the polarisability is by Clausius and Mossotti's relation. A single permittivity is a mean over directions, and the single index and the reflectance follow from the mean electronic permittivity. The principal indices are listed lowest first, and the birefringence is their spread.", "Tensors have x along a and y in the plane of a and b, and a Born tensor is that of the atom at its site's listed position, with a row for each direction of the field."], "caution": "Some of these results are doubtful; see the notes after them.", "structure": {"cell": {"a": 8.378, "c": 5.26}, "sites": [["Sr", "2a", 0, 0, 0], ["La", "8h", 0.1967, 0.3998, 0], ["O", "2b", 0, 0, 0.5], ["N", "8h", 0.1035, 0.6848, 0]], "relaxed_in": "r²SCAN", "starting_structure": "a calculated one, made by putting other elements into a structure from the Materials Project or the Crystallography Open Database and relaxing it with the learned potential PET-OMat"}, "values": {"electronic_permittivity": 7.0, "refractive_index": 2.65, "principal_refractive_indices": [2.61, 2.61, 2.718], "birefringence": 0.108, "reflectance_below_the_gap": 0.204, "electronic_polarisability_Å3_per_formula_unit": 29.4, "electronic_permittivity_tensor": [[6.81, 0, 0], [0, 6.81, 0], [0, 0, 7.38]], "born_charges_e": [{"site": "Sr", "mean": 2.7, "tensor": [[2.76, -0.04, 0], [0.04, 2.76, 0], [0, 0, 2.57]]}, {"site": "La", "mean": 4.29, "tensor": [[4.2, -0.32, 0], [-0.44, 4.2, 0], [0, 0, 4.46]]}, {"site": "O", "mean": -3.12, "tensor": [[-3.47, -0.17, 0], [0.17, -3.47, 0], [0, 0, -2.43]]}, {"site": "N", "mean": -4.18, "tensor": [[-4.15, -0.38, 0], [-0.35, -3.9, 0], [0, 0, -4.5]]}]}, "ground_state": {"method": "r²SCAN", "program": "dft", "energy_above_hull_meV_per_atom": 20, "magnetic_order": "none"}, "notes_on_the_results": {"notes": ["Those differ slightly, which adds to the error of any difference between the runs, and can by itself fail a check.", "The field's first k-mesh was too coarse, so HSE06's response is from a finer one.", "Where the gap without exact exchange is narrow or closed, as it is here, HSE06's electronic permittivity can be far off.", "The structure's stability wasn't tested in HSE06. In r²SCAN a vibration at Γ is imaginary, at 66i cm⁻¹.", "The remaining notes are on the crystal's structure and ground state.", "At its size, the gap in r²SCAN is typically 20 to 40% too narrow, by our tests, and can be under half the real one."]}, "run_times": {"this_property": ["HSE06 single point (10 atoms, 45 k-points): 15 s on 16 vCPUs (AMD EPYC).", "HSE06 DFPT permittivity and Born charges with their ground state (10 atoms, 45 k-points): 9.8 min on 16 vCPUs (AMD EPYC).", "r²SCAN DFPT permittivity and Born charges with their ground state (10 atoms, 45 k-points): 92 s on 4 vCPUs (AMD EPYC).", "r²SCAN DFPT permittivity and Born charges with their ground state (10 atoms, 160 k-points, further k-points of its own for the field's response): 52 s on 16 vCPUs (AMD EPYC).", "HSE06 DFPT permittivity and Born charges with their ground state (10 atoms, 7×7×7 k-mesh, further k-points of its own for the field's response): 2.3 min on 32 vCPUs (AMD EPYC).", "Together these used 4.2 vCPU-hours."]}}